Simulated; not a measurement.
{"formula": "IrSe2", "space_group": "Pnma", "property": "an insulator's quasiparticle gap, as photoemission measures it", "method": {"name": "a repeat of G₀W₀, starting from the crystal as relaxed in r²SCAN", "program": "VASP 6.6.1", "settings": {"start": "r²SCAN"}, "as_run": ["G₀W₀ was repeated only on a coarser k-mesh and with the smaller bases, with no estimate of the repeat's own error. The corrections for finer meshes and for the largest basis are our DFT code's in both results, and are unchecked."], "by_quantity": ["band gap, least direct gap: G₀W₀ from r²SCAN"], "the_first_calculation_in_general": "One step of many-body perturbation theory corrects a starting functional's band edges for screened exchange and correlation. Excitons, phonons and spin–orbit coupling, which usually lower absorption edges, are left out. Started from r²SCAN it averaged 0.1 eV above 24 simple solids' measured gaps, and started from HSE06 0.3, scattering by 0.2. From r²SCAN, shallow filled d levels left gaps too narrow, by 1.4 eV in CuCl and 0.5 in ZnO, probably partly because our basis is incomplete. Our DFT code calculates the quasiparticle levels. Our own scripts extrapolate them in plane waves and k-points, interpolate the corrections onto the crystal's denser bands, and for heavy atoms may estimate spin–orbit coupling from its effect in r²SCAN."}, "caution": "Some of these results are doubtful; see the notes after them.", "values": {"band_gap_by_G₀W₀_from_r²SCAN_in_eV": 0.74, "least_direct_gap_by_G₀W₀_from_r²SCAN_in_eV": 0.9, "excess_of_the_least_direct_gap_over_the_band_gap_by_G₀W₀_from_r²SCAN_in_eV": 0.17}, "structure": {"cell": {"a": 21.147, "b": 3.762, "c": 5.98}, "sites": [["Ir", "4c", 0.0764, 0.25, 0.0692], ["Ir", "4c", 0.3048, 0.25, 0.057], ["Se", "4c", 0.1223, 0.25, 0.4501], ["Se", "4c", 0.2617, 0.25, 0.6814], ["Se", "4c", 0.3614, 0.25, 0.4264], ["Se", "4c", 0.491, 0.25, 0.7236]], "relaxed_in": "r²SCAN", "starting_structure": "a measured one from the Crystallography Open Database"}, "notes_on_the_results": {"notes": ["VASP repeated G₀W₀ from r²SCAN on the ground state's structure, with its own PAW files, on 2 k-points. A band edge lies off that mesh, so the two codes are taken to differ there as they do on it. VASP also repeated the runs that extrapolate the basis, up to a cutoff of 165 eV in the screening, on a coarse mesh. The corrections for finer meshes and higher cutoffs are our DFT code's.", "Band gap by G₀W₀: 0.74 eV with VASP's runs in place of those of our DFT code, against 0.68 from our DFT code alone. The least direct gap is 0.90 eV, against 0.88.", "G₀W₀ was repeated only on a coarser k-mesh and with the smaller bases, with no estimate of the repeat's own error. The corrections for finer meshes and for the largest basis are our DFT code's in both results, and are unchecked."]}, "run_times": {"this_calculation": ["VASP, G₀W₀@r²SCAN quasiparticle energies with their ground state, 2 runs (24 atoms, 2 k-points): 34 min (1,424 bands, 105 eV screening cutoff) and 39 min (1,344 bands, 100 eV screening cutoff) on 16 vCPUs (AMD EPYC).", "VASP, G₀W₀@r²SCAN quasiparticle energies with their ground state (24 atoms, 2 k-points, 2,520 bands, 165 eV screening cutoff): 47 min on 60 vCPUs (Intel Xeon).", "Together these used 66 vCPU-hours."]}}